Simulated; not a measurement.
{"series": "Core levels after adsorption of AlH3(NMe3) on bare silicides and aluminides", "what_changes": "the compound", "about": "These values are gathered from the members' own records, and the series may have further members that aren't given here. A pair of members is compared in the methods that have both. The methods disagree on it if two put it in opposite orders, each by more than any stated margin, and it's otherwise too close to tell if one is within that margin. Signs are counted likewise. A percentage is null where the mean size is within the margin. Agreement between methods doesn't show that they're right.", "quantities": [{"quantity": "Al 2p3/2 binding energy from the Fermi level, in eV", "methods_and_checks": ["Plane-wave PAW DFT in VASP 6.6.1, as the difference of total energies with and without a core hole, corrected on a surface for the hole's periodic images. Each functional takes the same structure, which r²SCAN+rVV10 in our DFT code relaxed, mostly from a learned potential's proposal. Each element's binding energies are tied to one measured line, so the functionals' agreement on their size shows little, and it's their changes between members that test them. The runs have a frozen core, and on our test molecules r²SCAN's 2p shifts of Al, Si, P and S were on average 6 to 7% larger than all-electron PySCF's, by up to 0.6 eV, and some metals' were off by as large a share or more. A small shift whose initial- and final-state parts nearly cancel can be off by a larger one. A member with unlike atoms of an element gives the sort that its note names. Unless the quantity names an element, that atom can be of another element from one member to the next, as the one that binds comes first. Outside metals each face has its own zero, its vacuum level, so a change of binding energy between faces includes that of their potentials, and spectra wouldn't show it as it stands. Members can differ in their site and coverage, and their own records have the known errors."], "members": [{"member": "bare CoSi₂(111), ending in a Si–Co–Si trilayer", "note": "2p3/2 of Al in AlH3(NMe3), bonded to 3 H and N, and to Co and 3 Si of the surface; its sort is unchecked against measurements", "r²SCAN": 73.9, "RPBE": 73.85, "PBEsol": 73.75}, {"member": "bare NiSi(010), in the setting Pnma, whose b is the shortest axis", "note": "2p3/2 of Al in AlH3(NMe3), bonded to 3 H and N, and to 2 Ni and Si of the surface; its sort is unchecked against measurements", "r²SCAN": 73.88, "RPBE": 73.85, "PBEsol": 73.74}, {"member": "bare NiAl(110)", "note": "2p3/2 of Al in AlH3(NMe3), bonded to 3 H and N, and to 2 Ni of the surface; its sort is unchecked against measurements", "r²SCAN": 73.24, "RPBE": 73.26, "PBEsol": 73.17}, {"member": "bare RuAl(110)", "note": "2p3/2 of Al in AlH3(NMe3), bonded to 3 H and N, and to 2 Ru of the surface; its own record has a doubt; its sort is unchecked against measurements", "r²SCAN": 72.76, "RPBE": 72.81, "PBEsol": 72.71}], "agreement": {"margin": 0.1, "all methods": {"on_each_member's_sign": {"agree": 4, "disagree": 0}, "on_each_pair's_order": {"agree": 5, "disagree": 0, "too_close_to_tell": 1}}, "RPBE against r²SCAN": {"on_each_member's_sign": {"agree": 4, "disagree": 0}, "on_each_pair's_order": {"agree": 5, "disagree": 0, "too_close_to_tell": 1}, "mean_difference": -0.0025, "mean_absolute_difference_as_percent_of_the_mean_size": 0.1, "mean_absolute_difference_in_changes_between_members_as_percent_of_their_mean_size": 8.6}, "PBEsol against r²SCAN": {"on_each_member's_sign": {"agree": 4, "disagree": 0}, "on_each_pair's_order": {"agree": 5, "disagree": 0, "too_close_to_tell": 1}, "mean_difference": -0.103, "mean_absolute_difference_as_percent_of_the_mean_size": 0.1, "mean_absolute_difference_in_changes_between_members_as_percent_of_their_mean_size": 9.1}}}, {"quantity": "shift from free AlH3(NMe3)'s Al bonded to 3 H and N, in eV", "methods_and_checks": ["Plane-wave PAW DFT in VASP 6.6.1, as the difference of total energies with and without a core hole, corrected on a surface for the hole's periodic images. Each functional takes the same structure, which r²SCAN+rVV10 in our DFT code relaxed, mostly from a learned potential's proposal. Each element's binding energies are tied to one measured line, so the functionals' agreement on their size shows little, and it's their changes between members that test them. The runs have a frozen core, and on our test molecules r²SCAN's 2p shifts of Al, Si, P and S were on average 6 to 7% larger than all-electron PySCF's, by up to 0.6 eV, and some metals' were off by as large a share or more. A small shift whose initial- and final-state parts nearly cancel can be off by a larger one. A member with unlike atoms of an element gives the sort that its note names. Unless the quantity names an element, that atom can be of another element from one member to the next, as the one that binds comes first. Outside metals each face has its own zero, its vacuum level, so a change of binding energy between faces includes that of their potentials, and spectra wouldn't show it as it stands. Members can differ in their site and coverage, and their own records have the known errors."], "members": [{"member": "bare CoSi₂(111), ending in a Si–Co–Si trilayer", "note": "2p3/2 of Al in AlH3(NMe3), bonded to 3 H and N, and to Co and 3 Si of the surface; counted from free AlH3(NMe3)'s Al bonded to 3 H and N; its sort is unchecked against measurements", "r²SCAN": 0.71, "RPBE": 0.46, "PBEsol": 0.52}, {"member": "bare NiSi(010), in the setting Pnma, whose b is the shortest axis", "note": "2p3/2 of Al in AlH3(NMe3), bonded to 3 H and N, and to 2 Ni and Si of the surface; counted from free AlH3(NMe3)'s Al bonded to 3 H and N; its sort is unchecked against measurements", "r²SCAN": 0.12, "RPBE": -0.07, "PBEsol": 0.04}, {"member": "bare NiAl(110)", "note": "2p3/2 of Al in AlH3(NMe3), bonded to 3 H and N, and to 2 Ni of the surface; counted from free AlH3(NMe3)'s Al bonded to 3 H and N; its sort is unchecked against measurements", "r²SCAN": -0.41, "RPBE": -0.57, "PBEsol": -0.44}, {"member": "bare RuAl(110)", "note": "2p3/2 of Al in AlH3(NMe3), bonded to 3 H and N, and to 2 Ru of the surface; counted from free AlH3(NMe3)'s Al bonded to 3 H and N; its own record has a doubt; its sort is unchecked against measurements", "r²SCAN": -0.97, "RPBE": -1.06, "PBEsol": -0.91}], "agreement": {"margin": 0.1, "all methods": {"on_each_member's_sign": {"agree": 3, "disagree": 0, "too_close_to_tell": 1}, "on_each_pair's_order": {"agree": 6, "disagree": 0}}, "RPBE against r²SCAN": {"on_each_member's_sign": {"agree": 3, "disagree": 0, "too_close_to_tell": 1}, "on_each_pair's_order": {"agree": 6, "disagree": 0}, "mean_difference": -0.172, "mean_absolute_difference_as_percent_of_the_mean_size": 31.2, "mean_absolute_difference_in_changes_between_members_as_percent_of_their_mean_size": 9.2}, "PBEsol against r²SCAN": {"on_each_member's_sign": {"agree": 3, "disagree": 0, "too_close_to_tell": 1}, "on_each_pair's_order": {"agree": 6, "disagree": 0}, "mean_difference": -0.06, "mean_absolute_difference_as_percent_of_the_mean_size": 16.3, "mean_absolute_difference_in_changes_between_members_as_percent_of_their_mean_size": 14.4}}}, {"quantity": "N 1s binding energy from the Fermi level, in eV", "methods_and_checks": ["Plane-wave PAW DFT in VASP 6.6.1, as the difference of total energies with and without a core hole, corrected on a surface for the hole's periodic images. Each functional takes the same structure, which r²SCAN+rVV10 in our DFT code relaxed, mostly from a learned potential's proposal. Each element's binding energies are tied to one measured line, so the functionals' agreement on their size shows little, and it's their changes between members that test them. The runs have a frozen core, and on our test molecules r²SCAN's 2p shifts of Al, Si, P and S were on average 6 to 7% larger than all-electron PySCF's, by up to 0.6 eV, and some metals' were off by as large a share or more. A small shift whose initial- and final-state parts nearly cancel can be off by a larger one. A member with unlike atoms of an element gives the sort that its note names. Unless the quantity names an element, that atom can be of another element from one member to the next, as the one that binds comes first. Outside metals each face has its own zero, its vacuum level, so a change of binding energy between faces includes that of their potentials, and spectra wouldn't show it as it stands. Members can differ in their site and coverage, and their own records have the known errors."], "members": [{"member": "bare CoSi₂(111), ending in a Si–Co–Si trilayer", "note": "1s of N in AlH3(NMe3), bonded to 3 C and Al; its own record has a doubt; its sort is unchecked against measurements. With a hole in every cell the work function is under 2 eV, so the species probably draws too many electrons.", "r²SCAN": 402.1, "RPBE": 402.08, "PBEsol": 402.12}, {"member": "bare NiSi(010), in the setting Pnma, whose b is the shortest axis", "note": "1s of N in AlH3(NMe3), bonded to 3 C and Al; its own record has a doubt; its sort is unchecked against measurements. With a hole in every cell the work function is under 2 eV, so the species probably draws too many electrons.", "r²SCAN": 402.12, "RPBE": 402.09, "PBEsol": 402.13}, {"member": "bare NiAl(110)", "note": "1s of N in AlH3(NMe3), bonded to 3 C and Al; its own record has a doubt; its sort is unchecked against measurements. With a hole in every cell the work function is under 2 eV, so the species probably draws too many electrons.", "r²SCAN": 401.49, "RPBE": 401.52, "PBEsol": 401.56}, {"member": "bare RuAl(110)", "note": "1s of N in AlH3(NMe3), bonded to 3 C and Al; its own record has a doubt; its sort is unchecked against measurements. With a hole in every cell the work function is under 2 eV, so the species probably draws too many electrons.", "r²SCAN": 401.06, "RPBE": 401.08, "PBEsol": 401.12}], "agreement": {"margin": 0.1, "all methods": {"on_each_member's_sign": {"agree": 4, "disagree": 0}, "on_each_pair's_order": {"agree": 5, "disagree": 0, "too_close_to_tell": 1}}, "RPBE against r²SCAN": {"on_each_member's_sign": {"agree": 4, "disagree": 0}, "on_each_pair's_order": {"agree": 5, "disagree": 0, "too_close_to_tell": 1}, "mean_difference": 0.0, "mean_absolute_difference_as_percent_of_the_mean_size": 0.0, "mean_absolute_difference_in_changes_between_members_as_percent_of_their_mean_size": 5.8}, "PBEsol against r²SCAN": {"on_each_member's_sign": {"agree": 4, "disagree": 0}, "on_each_pair's_order": {"agree": 5, "disagree": 0, "too_close_to_tell": 1}, "mean_difference": 0.04, "mean_absolute_difference_as_percent_of_the_mean_size": 0.0, "mean_absolute_difference_in_changes_between_members_as_percent_of_their_mean_size": 5.8}}}, {"quantity": "shift from free AlH3(NMe3)'s N bonded to 3 C and Al, in eV", "methods_and_checks": ["Plane-wave PAW DFT in VASP 6.6.1, as the difference of total energies with and without a core hole, corrected on a surface for the hole's periodic images. Each functional takes the same structure, which r²SCAN+rVV10 in our DFT code relaxed, mostly from a learned potential's proposal. Each element's binding energies are tied to one measured line, so the functionals' agreement on their size shows little, and it's their changes between members that test them. The runs have a frozen core, and on our test molecules r²SCAN's 2p shifts of Al, Si, P and S were on average 6 to 7% larger than all-electron PySCF's, by up to 0.6 eV, and some metals' were off by as large a share or more. A small shift whose initial- and final-state parts nearly cancel can be off by a larger one. A member with unlike atoms of an element gives the sort that its note names. Unless the quantity names an element, that atom can be of another element from one member to the next, as the one that binds comes first. Outside metals each face has its own zero, its vacuum level, so a change of binding energy between faces includes that of their potentials, and spectra wouldn't show it as it stands. Members can differ in their site and coverage, and their own records have the known errors."], "members": [{"member": "bare CoSi₂(111), ending in a Si–Co–Si trilayer", "note": "1s of N in AlH3(NMe3), bonded to 3 C and Al; counted from free AlH3(NMe3)'s N bonded to 3 C and Al; its own record has a doubt; its sort is unchecked against measurements. With a hole in every cell the work function is under 2 eV, so the species probably draws too many electrons.", "r²SCAN": 0.83, "RPBE": 0.62, "PBEsol": 0.61}, {"member": "bare NiSi(010), in the setting Pnma, whose b is the shortest axis", "note": "1s of N in AlH3(NMe3), bonded to 3 C and Al; counted from free AlH3(NMe3)'s N bonded to 3 C and Al; its own record has a doubt; its sort is unchecked against measurements. With a hole in every cell the work function is under 2 eV, so the species probably draws too many electrons.", "r²SCAN": 0.28, "RPBE": 0.11, "PBEsol": 0.15}, {"member": "bare NiAl(110)", "note": "1s of N in AlH3(NMe3), bonded to 3 C and Al; counted from free AlH3(NMe3)'s N bonded to 3 C and Al; its own record has a doubt; its sort is unchecked against measurements. With a hole in every cell the work function is under 2 eV, so the species probably draws too many electrons.", "r²SCAN": -0.25, "RPBE": -0.39, "PBEsol": -0.34}, {"member": "bare RuAl(110)", "note": "1s of N in AlH3(NMe3), bonded to 3 C and Al; counted from free AlH3(NMe3)'s N bonded to 3 C and Al; its own record has a doubt; its sort is unchecked against measurements. With a hole in every cell the work function is under 2 eV, so the species probably draws too many electrons.", "r²SCAN": -0.76, "RPBE": -0.86, "PBEsol": -0.78}], "agreement": {"margin": 0.1, "all methods": {"on_each_member's_sign": {"agree": 4, "disagree": 0}, "on_each_pair's_order": {"agree": 6, "disagree": 0}}, "RPBE against r²SCAN": {"on_each_member's_sign": {"agree": 4, "disagree": 0}, "on_each_pair's_order": {"agree": 6, "disagree": 0}, "mean_difference": -0.155, "mean_absolute_difference_as_percent_of_the_mean_size": 29.2, "mean_absolute_difference_in_changes_between_members_as_percent_of_their_mean_size": 6.8}, "PBEsol against r²SCAN": {"on_each_member's_sign": {"agree": 4, "disagree": 0}, "on_each_pair's_order": {"agree": 6, "disagree": 0}, "mean_difference": -0.115, "mean_absolute_difference_as_percent_of_the_mean_size": 21.7, "mean_absolute_difference_in_changes_between_members_as_percent_of_their_mean_size": 12.1}}}, {"quantity": "C 1s binding energy from the Fermi level, in eV", "methods_and_checks": ["Plane-wave PAW DFT in VASP 6.6.1, as the difference of total energies with and without a core hole, corrected on a surface for the hole's periodic images. Each functional takes the same structure, which r²SCAN+rVV10 in our DFT code relaxed, mostly from a learned potential's proposal. Each element's binding energies are tied to one measured line, so the functionals' agreement on their size shows little, and it's their changes between members that test them. The runs have a frozen core, and on our test molecules r²SCAN's 2p shifts of Al, Si, P and S were on average 6 to 7% larger than all-electron PySCF's, by up to 0.6 eV, and some metals' were off by as large a share or more. A small shift whose initial- and final-state parts nearly cancel can be off by a larger one. A member with unlike atoms of an element gives the sort that its note names. Unless the quantity names an element, that atom can be of another element from one member to the next, as the one that binds comes first. Outside metals each face has its own zero, its vacuum level, so a change of binding energy between faces includes that of their potentials, and spectra wouldn't show it as it stands. Members can differ in their site and coverage, and their own records have the known errors."], "members": [{"member": "bare CoSi₂(111), ending in a Si–Co–Si trilayer", "note": "1s of C in AlH3(NMe3), bonded to 3 H and N; its own record has a doubt; its sort is unchecked against measurements. With a hole in every cell the work function is under 2 eV, so the species probably draws too many electrons.", "r²SCAN": 287.56, "RPBE": 287.43, "PBEsol": 287.39}, {"member": "bare NiSi(010), in the setting Pnma, whose b is the shortest axis", "note": "1s of C in AlH3(NMe3), bonded to 3 H and N; its own record has a doubt; its sort is unchecked against measurements. With a hole in every cell the work function is under 2 eV, so the species probably draws too many electrons.", "r²SCAN": 287.58, "RPBE": 287.44, "PBEsol": 287.39}, {"member": "bare NiAl(110)", "note": "1s of C in AlH3(NMe3), bonded to 3 H and N; its own record has a doubt; its sort is unchecked against measurements. With a hole in every cell the work function is under 2 eV, so the species probably draws too many electrons.", "r²SCAN": 287.24, "RPBE": 287.12, "PBEsol": 287.08}, {"member": "bare RuAl(110)", "note": "1s of C in AlH3(NMe3), bonded to 3 H and N; its own record has a doubt; its sort is unchecked against measurements. With a hole in every cell the work function is under 2 eV, so the species probably draws too many electrons.", "r²SCAN": 286.82, "RPBE": 286.77, "PBEsol": 286.69}], "agreement": {"margin": 0.1, "all methods": {"on_each_member's_sign": {"agree": 4, "disagree": 0}, "on_each_pair's_order": {"agree": 5, "disagree": 0, "too_close_to_tell": 1}}, "RPBE against r²SCAN": {"on_each_member's_sign": {"agree": 4, "disagree": 0}, "on_each_pair's_order": {"agree": 5, "disagree": 0, "too_close_to_tell": 1}, "mean_difference": -0.11, "mean_absolute_difference_as_percent_of_the_mean_size": 0.0, "mean_absolute_difference_in_changes_between_members_as_percent_of_their_mean_size": 10.8}, "PBEsol against r²SCAN": {"on_each_member's_sign": {"agree": 4, "disagree": 0}, "on_each_pair's_order": {"agree": 5, "disagree": 0, "too_close_to_tell": 1}, "mean_difference": -0.163, "mean_absolute_difference_as_percent_of_the_mean_size": 0.1, "mean_absolute_difference_in_changes_between_members_as_percent_of_their_mean_size": 7.3}}}, {"quantity": "shift from free AlH3(NMe3)'s C bonded to 3 H and N, in eV", "methods_and_checks": ["Plane-wave PAW DFT in VASP 6.6.1, as the difference of total energies with and without a core hole, corrected on a surface for the hole's periodic images. Each functional takes the same structure, which r²SCAN+rVV10 in our DFT code relaxed, mostly from a learned potential's proposal. Each element's binding energies are tied to one measured line, so the functionals' agreement on their size shows little, and it's their changes between members that test them. The runs have a frozen core, and on our test molecules r²SCAN's 2p shifts of Al, Si, P and S were on average 6 to 7% larger than all-electron PySCF's, by up to 0.6 eV, and some metals' were off by as large a share or more. A small shift whose initial- and final-state parts nearly cancel can be off by a larger one. A member with unlike atoms of an element gives the sort that its note names. Unless the quantity names an element, that atom can be of another element from one member to the next, as the one that binds comes first. Outside metals each face has its own zero, its vacuum level, so a change of binding energy between faces includes that of their potentials, and spectra wouldn't show it as it stands. Members can differ in their site and coverage, and their own records have the known errors."], "members": [{"member": "bare CoSi₂(111), ending in a Si–Co–Si trilayer", "note": "1s of C in AlH3(NMe3), bonded to 3 H and N; counted from free AlH3(NMe3)'s C bonded to 3 H and N; its own record has a doubt; its sort is unchecked against measurements. With a hole in every cell the work function is under 2 eV, so the species probably draws too many electrons.", "r²SCAN": 0.71, "RPBE": 0.43, "PBEsol": 0.48}, {"member": "bare NiSi(010), in the setting Pnma, whose b is the shortest axis", "note": "1s of C in AlH3(NMe3), bonded to 3 H and N; counted from free AlH3(NMe3)'s C bonded to 3 H and N; its own record has a doubt; its sort is unchecked against measurements. With a hole in every cell the work function is under 2 eV, so the species probably draws too many electrons.", "r²SCAN": 0.16, "RPBE": -0.08, "PBEsol": 0.01}, {"member": "bare NiAl(110)", "note": "1s of C in AlH3(NMe3), bonded to 3 H and N; counted from free AlH3(NMe3)'s C bonded to 3 H and N; its own record has a doubt; its sort is unchecked against measurements. With a hole in every cell the work function is under 2 eV, so the species probably draws too many electrons.", "r²SCAN": -0.08, "RPBE": -0.32, "PBEsol": -0.21}, {"member": "bare RuAl(110)", "note": "1s of C in AlH3(NMe3), bonded to 3 H and N; counted from free AlH3(NMe3)'s C bonded to 3 H and N; its own record has a doubt; its sort is unchecked against measurements. With a hole in every cell the work function is under 2 eV, so the species probably draws too many electrons.", "r²SCAN": -0.58, "RPBE": -0.71, "PBEsol": -0.61}], "agreement": {"margin": 0.1, "all methods": {"on_each_member's_sign": {"agree": 2, "disagree": 0, "too_close_to_tell": 2}, "on_each_pair's_order": {"agree": 6, "disagree": 0}}, "RPBE against r²SCAN": {"on_each_member's_sign": {"agree": 2, "disagree": 0, "too_close_to_tell": 2}, "on_each_pair's_order": {"agree": 6, "disagree": 0}, "mean_difference": -0.222, "mean_absolute_difference_as_percent_of_the_mean_size": 58.2, "mean_absolute_difference_in_changes_between_members_as_percent_of_their_mean_size": 10.9}, "PBEsol against r²SCAN": {"on_each_member's_sign": {"agree": 2, "disagree": 0, "too_close_to_tell": 2}, "on_each_pair's_order": {"agree": 6, "disagree": 0}, "mean_difference": -0.135, "mean_absolute_difference_as_percent_of_the_mean_size": 35.3, "mean_absolute_difference_in_changes_between_members_as_percent_of_their_mean_size": 15.1}}}, {"quantity": "shift from the substrate's own line, of a surface atom that the species has changed, in eV", "methods_and_checks": ["Plane-wave PAW DFT in VASP 6.6.1, as the difference of total energies with and without a core hole, corrected on a surface for the hole's periodic images. Each functional takes the same structure, which r²SCAN+rVV10 in our DFT code relaxed, mostly from a learned potential's proposal. Each element's binding energies are tied to one measured line, so the functionals' agreement on their size shows little, and it's their changes between members that test them. The runs have a frozen core, and on our test molecules r²SCAN's 2p shifts of Al, Si, P and S were on average 6 to 7% larger than all-electron PySCF's, by up to 0.6 eV, and some metals' were off by as large a share or more. A small shift whose initial- and final-state parts nearly cancel can be off by a larger one. A member with unlike atoms of an element gives the sort that its note names. Unless the quantity names an element, that atom can be of another element from one member to the next, as the one that binds comes first. Outside metals each face has its own zero, its vacuum level, so a change of binding energy between faces includes that of their potentials, and spectra wouldn't show it as it stands. Members can differ in their site and coverage, and their own records have the known errors."], "members": [{"member": "bare CoSi₂(111), ending in a Si–Co–Si trilayer", "note": "2p3/2 of surface Si bonded to H, 3 Co and 3 Si, and to Al of the species; its sort is unchecked against measurements", "r²SCAN": 0.04, "RPBE": 0.01, "PBEsol": 0.01}, {"member": "bare NiSi(010), in the setting Pnma, whose b is the shortest axis", "note": "2p3/2 of surface Ni bonded to H and 5 Si, and to Al of the species; its sort is unchecked against measurements", "r²SCAN": -0.55, "RPBE": -0.51, "PBEsol": -0.49}, {"member": "bare NiAl(110)", "note": "2p3/2 of surface Ni bonded to H, 6 Al and 4 Ni, and to Al of the species; its sort is unchecked against measurements", "r²SCAN": 0.37, "RPBE": 0.33, "PBEsol": 0.32}, {"member": "bare RuAl(110)", "note": "3d5/2 of surface Ru bonded to H, 6 Al and 4 Ru, and to Al of the species; its own record has a doubt; its sort is unchecked against measurements", "r²SCAN": 0.32, "RPBE": 0.29, "PBEsol": 0.26}], "agreement": {"margin": 0.1, "all methods": {"on_each_member's_sign": {"agree": 3, "disagree": 0, "too_close_to_tell": 1}, "on_each_pair's_order": {"agree": 5, "disagree": 0, "too_close_to_tell": 1}}, "RPBE against r²SCAN": {"on_each_member's_sign": {"agree": 3, "disagree": 0, "too_close_to_tell": 1}, "on_each_pair's_order": {"agree": 5, "disagree": 0, "too_close_to_tell": 1}, "mean_difference": -0.015, "mean_absolute_difference_as_percent_of_the_mean_size": 10.9, "mean_absolute_difference_in_changes_between_members_as_percent_of_their_mean_size": 7.9}, "PBEsol against r²SCAN": {"on_each_member's_sign": {"agree": 3, "disagree": 0, "too_close_to_tell": 1}, "on_each_pair's_order": {"agree": 5, "disagree": 0, "too_close_to_tell": 1}, "mean_difference": -0.02, "mean_absolute_difference_as_percent_of_the_mean_size": 15.6, "mean_absolute_difference_in_changes_between_members_as_percent_of_their_mean_size": 12.5}}}]}